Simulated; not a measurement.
{"material": "Ni₃Ge on AlGaN₂(000-1)", "family": "contacts to nitride semiconductors", "design": {"semiconductor": "AlGaN2", "face": "(000-1)", "contact": "Ni3Ge"}, "name": "Ni₃Ge on AlGaN₂(000-1)", "semiconductor": "AlGaN2", "semiconductor_face": "(000-1)", "contact": "Ni3Ge", "contact_structure": "Cu₃Au type", "contact_space_group": "Pm-3m", "spin": "none, so any magnetic order is left out", "terminating_element": null, "segregated_element": null, "method": "Periodic cells of alternating semiconductor and contact, each with two interfaces and its own orientation of the contact, which takes the strain. The learned potential PET-MAD chose each cell's endings and arrangement. Our DFT code then relaxed all but the semiconductor's middle in r²SCAN (PAW, 480 eV). A barrier joins r²SCAN's Fermi level to the bulk's HSE06 band edges through the electrostatic potential in that middle, with spin–orbit coupling in the valence edge. It is the named face's, and the interface energy is the mean of that face's and the opposite one's. The interface energy is against the bulk semiconductor and the strained contact, whose strain energy is the learned potential's, at the chemical potentials given, which are in the middle of any range that is left free, and against the pure element for any added atoms. That with no reservoir has each cell at the potentials that favour it least, of those that the two crystals allow with the difference between the two mixed elements held as given. A relaxation has settled once its forces are under 0.12 eV/Å and the next step promises under 0.03 eV, or once they are under 0.35 eV/Å and two steps have gained under 0.03 eV.", "check_against_measurements": {"summary": "This method failed its comparison with measurements on such contacts. Against published electron barriers of 13 contacts on GaN and AlN, it was 1.16 eV off (root mean square), though studies of n-type and p-type layers differ by more than that among themselves. Within one study, the difference between two contacts was 1.00 eV off, which is worse than the 0.42 eV of predicting none. AlGaN₂, BN, most compounds and interface energies are unchecked. That comparison came before the search was made to favour stoichiometric faces, and a rerun of most of its cases was still worse than predicting none. The calculated gaps of GaN and AlN are 3.15 and 5.61 eV, against a measured 3.43 (Liu et al., MRS Proceedings) and 6.02 (Physical Review B 82, 075208, 2010). So these values are this method's, and aren't known to be a real contact's.", "properties": {}}, "notes": ["across this face the ordered alloy is a stack of pure planes, and each face is tried with only three of its four endings, so which parent compound's layer the contact meets, and a surplus of up to a plane, needn't be a preference", "on this polar face the barrier is rough, as the potential's slope in the semiconductor's middle is followed in a straight line to the face", "every interface is clean and at 0 K; the search lets the outer 3 to 4 Å of each crystal mix, which for a reactive metal can take up most or all of the contact, as that may be only 11 Å thick", "the search is short and can miss the lowest arrangement, and the barriers have no image lowering or band bending", "the k-mesh is shifted to leave out the zone's centre, so states at a band's very edge aren't sampled; a negative barrier means that the Fermi level lies in the band, and its size is rough", "VASP supplied the band edges' small steps from the k-mesh to the true extrema, and the spin–orbit shift", "the two mixed elements' chemical potentials differ as the energies of formation of AlN and GaN do, or as nearly as the contact allows", "in choosing the cells, any more or less N than a stoichiometric face has was priced at whichever end of the semiconductor's range of chemical potentials favours it least", "AlGaN₂ is an ordered crystal, which stands for the alloy with equal parts", "the search could add or remove outer atoms, so the element that meets the contact needn't be the one that usually ends this face"], "electron_barrier_eV": 2.24, "hole_barrier_eV": 1.95, "hse06_band_gap_eV": 4.18, "interface_energy_J_per_m2": 2.13, "interface_energy_with_no_reservoir_J_per_m2": 2.24, "values_are": "means over the cells", "cells_without_a_result": 0, "barrier_standard_error_eV": 0.19, "barrier_standard_error_is": "from the 0.27 eV by which such a contact's cells usually scatter", "chemical_potentials_against_the_elements_eV": {"Al": -2.6, "Ga": -0.65, "N": -0.65, "Ni": -0.16, "Ge": -0.49}, "cells": [{"contact_face": "(111)", "contact_strains_percent": [-3.8, -3.8], "area_angstrom2": 60.0, "formula": "Al35Ga28Ge21N63Ni58", "electron_barrier_eV": 2.26, "hole_barrier_eV": 1.92, "interface_energy_J_per_m2": 2.12, "rough_electron_barrier_at_the_opposite_face_eV": 1.59, "k_mesh": [4, 4, 1], "largest_force_eV_per_angstrom": 0.093, "relaxation_settled": true, "thickest_mixed_layer_angstrom": 0.0, "contact_atoms": 79, "contact_atoms_over_3.6_angstrom_from_the_semiconductors": 60, "structure_from_the_learned_potential": {"lattice_angstrom": [[6.291, 5.448, 0.0], [-7.864, 2.724, 0.0], [-3.152, 1.697, 37.733]], "species": ["Ge", "Ni", "Ni", "Ni", "Ge", "Ni", "Ni", "Ni", "Ni", "Ni", "Ni", "Ge", "Ni", "Ge", "Ge", "Ge", "Ni", "Ni", "Ni", "Ni", "Ni", "Ni", "Ni", "Ni", "Al", "Al", "Al", "Al", "Al", "Al", "Al", "N", "N", "N", "N", "N", "N", "N", "Ga", "Ga", "Ga", "Ga", "Ga", "Ga", "Ga", "N", "N", "N", "N", "N", "N", "N", "Al", "Al", "Al", "Al", "Al", "Al", "Al", "N", "N", "N", "N", "N", "N", "N", "Ga", "Ga", "Ga", "Ga", "Ga", "Ga", "Ga", "N", "N", "N", "N", "N", "N", "N", "Al", "Al", "Al", "Al", "Al", "Al", "Al", "N", "N", "N", "N", "N", "N", "N", "Ga", "Ga", "Ga", "Ga", "Ga", "Ga", "Ga", "N", "N", "N", "N", "N", "N", "N", "Al", "Al", "Al", "Al", "Al", "Al", "Al", "N", "N", "N", "N", "N", "N", "N", "Ga", "Ga", "Ga", "Ga", "Ga", "Ga", "Ga", "N", "N", "N", "N", "N", "N", "N", "Al", "Al", "Al", "Al", "Al", "Al", "Al", "N", "N", "N", "N", "N", "N", "N", "Ni", "Ni", "Ni", "Ni", "Ge", "Ge", "Ge", "Ni", "Ni", "Ni", "Ni", "Ni", "Ni", "Ge", "Ni", "Ni", "Ge", "Ni", "Ge", "Ge", "Ge", "Ge", "Ni", "Ni", "Ni", "Ni", "Ni", "Ni", "Ni", "Ni", "Ni", "Ge", "Ge", "Ge", "Ni", "Ni", "Ni", "Ni", "Ni", "Ni", "Ni", "Ni", "Ni", "Ge", "Ge", "Ge", "Ni", "Ni", "Ni", "Ni", "Ni", "Ni", "Ni", "Ni", "Ni"], "cartesian_positions_angstrom": [[-1.573, 0.965, -15.07], [-0.783, 3.243, -15.053], [2.351, 5.96, -15.05], [-1.569, 7.313, -15.042], [0.0, 5.506, -14.973], [-3.156, 2.79, -15.024], [3.928, 4.129, -15.015], [0.796, 1.423, -15.017], [-2.365, 5.043, -15.01], [1.583, 3.688, -15.004], [-5.511, 2.337, -15.004], [-4.72, 4.597, -14.878], [-1.811, 2.336, -12.958], [-4.181, 1.878, -12.981], [0.524, 2.771, -12.976], [-2.628, 6.419, -12.972], [3.654, 5.52, -12.947], [-0.266, 0.489, -12.939], [-1.039, 4.585, -12.859], [1.319, 5.064, -12.854], [-0.276, 6.869, -12.842], [-3.382, 4.15, -12.75], [2.869, 3.252, -12.726], [-5.77, 3.67, -12.721], [-0.0, 5.45, -10.594], [3.136, 5.442, -10.539], [-1.572, 2.727, -10.539], [-1.563, 8.168, -10.535], [-3.161, 5.409, -10.457], [1.616, 2.721, -10.454], [-4.743, 2.758, -10.447], [-1.573, 0.904, -9.935], [0.014, 3.624, -9.936], [-1.585, 6.347, -9.932], [1.572, 6.37, -9.932], [3.162, 3.636, -9.884], [-3.147, 3.612, -9.885], [-6.305, 3.641, -9.876], [-1.573, 0.907, -7.953], [-0.0, 3.634, -7.949], [-1.57, 6.355, -7.946], [1.572, 6.353, -7.945], [3.151, 3.639, -7.898], [-3.14, 3.623, -7.899], [-6.3, 3.632, -7.893], [-0.0, 5.447, -7.293], [-4.721, 2.718, -7.277], [-3.139, 5.446, -7.277], [1.57, 2.73, -7.277], [-1.562, 2.718, -7.283], [3.145, 5.457, -7.282], [6.281, 5.441, -7.281], [-4.718, 2.72, -5.373], [-3.141, 5.448, -5.374], [-1.567, 2.721, -5.379], [0.001, 5.447, -5.385], [-0.004, -0.003, -5.378], [1.571, 2.727, -5.373], [3.146, 5.452, -5.378], [-6.292, 3.631, -4.816], [3.147, 3.632, -4.815], [-3.144, 3.629, -4.815], [-1.57, 6.354, -4.812], [-1.573, 0.907, -4.811], [-0.001, 3.633, -4.812], [1.571, 6.353, -4.812], [-6.291, 3.632, -2.846], [3.145, 3.632, -2.846], [-3.145, 3.632, -2.846], [-1.573, 6.356, -2.846], [-1.573, 0.908, -2.846], [0.0, 3.632, -2.846], [1.573, 6.356, -2.846], [-4.718, 2.724, -2.178], [-3.145, 5.448, -2.178], [-1.573, 2.724, -2.178], [0.0, 5.448, -2.178], [0.0, 0.0, -2.178], [1.573, 2.724, -2.178], [3.145, 5.448, -2.178], [-4.718, 2.724, -0.286], [-3.145, 5.448, -0.286], [-1.573, 2.724, -0.286], [0.0, 5.448, -0.286], [0.0, 0.0, -0.286], [1.573, 2.724, -0.286], [3.145, 5.448, -0.286], [-6.291, 3.632, 0.286], [3.145, 3.632, 0.286], [-3.145, 3.632, 0.286], [-1.573, 6.356, 0.286], [-1.573, 0.908, 0.286], [0.0, 3.632, 0.286], [1.573, 6.356, 0.286], [-6.291, 3.632, 2.252], [3.145, 3.632, 2.252], [-3.145, 3.632, 2.252], [-1.573, 6.356, 2.252], [-1.573, 0.908, 2.252], [0.0, 3.632, 2.252], [1.573, 6.356, 2.252], [-4.718, 2.724, 2.919], [-3.145, 5.448, 2.919], [-1.573, 2.724, 2.919], [0.0, 5.448, 2.919], [0.0, 0.0, 2.919], [1.573, 2.724, 2.919], [3.145, 5.448, 2.919], [-4.716, 2.724, 4.803], [-3.148, 5.447, 4.812], [-1.571, 2.726, 4.81], [0.003, 5.447, 4.812], [0.004, -0.0, 4.812], [1.573, 2.723, 4.811], [3.146, 5.45, 4.811], [-6.28, 3.629, 5.398], [3.141, 3.632, 5.384], [-3.152, 3.626, 5.397], [-1.572, 6.352, 5.377], [-1.572, 0.91, 5.377], [0.001, 3.63, 5.395], [1.573, 6.365, 5.396], [-1.575, 0.92, 7.329], [-1.568, 6.351, 7.329], [3.134, 3.628, 7.342], [-6.271, 3.631, 7.358], [1.573, 6.373, 7.355], [-3.155, 3.622, 7.357], [0.002, 3.63, 7.362], [0.004, 0.007, 7.966], [-3.148, 5.442, 7.982], [3.142, 5.453, 7.985], [0.01, 5.458, 8.003], [-1.584, 2.728, 8.02], [1.572, 2.709, 8.035], [-4.715, 2.725, 8.127], [6.247, 5.437, 9.83], [-3.142, 5.487, 9.857], [3.182, 5.427, 9.862], [-0.018, 5.446, 9.894], [-1.551, 2.713, 9.919], [1.571, 2.745, 9.94], [-4.703, 2.721, 10.046], [-1.565, 6.378, 10.369], [3.154, 3.618, 10.401], [-0.002, 3.643, 10.412], [-1.582, 0.91, 10.406], [1.594, 6.31, 10.548], [-3.11, 3.674, 10.561], [-6.334, 3.623, 10.554], [-1.804, 6.514, 12.273], [-0.121, 3.911, 12.283], [3.404, 3.843, 12.28], [-1.502, 0.547, 12.293], [1.775, 5.571, 12.341], [-7.009, 3.454, 12.338], [-2.589, 4.23, 12.357], [0.255, 2.18, 14.1], [-3.663, 3.54, 14.306], [-2.939, 5.808, 14.283], [1.812, 6.739, 14.328], [3.417, 4.983, 14.342], [-6.007, 3.113, 14.346], [2.604, 2.651, 14.266], [1.045, 4.457, 14.359], [5.806, 5.322, 14.348], [-2.107, 1.755, 14.294], [-1.309, 3.997, 14.39], [-0.522, 6.265, 14.344], [-4.728, 2.669, 16.446], [-0.009, 3.57, 16.435], [4.708, 4.483, 16.413], [-2.373, 3.123, 16.454], [3.138, 6.308, 16.434], [-0.798, 1.315, 16.368], [2.356, 4.03, 16.418], [1.546, 1.777, 16.393], [-3.956, 4.938, 16.402], [-0.792, 7.662, 16.448], [-1.595, 5.4, 16.431], [0.774, 5.84, 16.455], [0.513, 0.852, 18.519], [-2.63, 4.481, 18.531], [2.091, 5.382, 18.533], [-4.991, 4.028, 18.502], [0.515, 7.201, 18.529], [-3.415, 2.207, 18.527], [-0.275, 4.931, 18.533], [-1.054, 2.658, 18.524], [1.303, 3.117, 18.521], [4.453, 5.842, 18.51], [3.663, 3.571, 18.514], [-1.844, 6.749, 18.528], [-2.102, 1.755, 20.613], [2.612, 2.667, 20.607], [-0.534, 6.292, 20.617], [0.251, 2.216, 20.63], [5.753, 5.393, 20.616], [-6.039, 3.124, 20.6], [-2.886, 5.845, 20.619], [-3.675, 3.572, 20.603], [-1.314, 4.023, 20.633], [1.824, 6.745, 20.612], [1.036, 4.473, 20.632], [3.4, 4.928, 20.614]]}, "structure_relaxed_in_r2scan": {"lattice_angstrom": [[6.291, 5.448, 0.0], [-7.864, 2.724, 0.0], [-3.153, 1.697, 37.754]], "species": ["Ge", "Ni", "Ni", "Ni", "Ge", "Ni", "Ni", "Ni", "Ni", "Ni", "Ni", "Ge", "Ni", "Ge", "Ge", "Ge", "Ni", "Ni", "Ni", "Ni", "Ni", "Ni", "Ni", "Ni", "Al", "Al", "Al", "Al", "Al", "Al", "Al", "N", "N", "N", "N", "N", "N", "N", "Ga", "Ga", "Ga", "Ga", "Ga", "Ga", "Ga", "N", "N", "N", "N", "N", "N", "N", "Al", "Al", "Al", "Al", "Al", "Al", "Al", "N", "N", "N", "N", "N", "N", "N", "Ga", "Ga", "Ga", "Ga", "Ga", "Ga", "Ga", "N", "N", "N", "N", "N", "N", "N", "Al", "Al", "Al", "Al", "Al", "Al", "Al", "N", "N", "N", "N", "N", "N", "N", "Ga", "Ga", "Ga", "Ga", "Ga", "Ga", "Ga", "N", "N", "N", "N", "N", "N", "N", "Al", "Al", "Al", "Al", "Al", "Al", "Al", "N", "N", "N", "N", "N", "N", "N", "Ga", "Ga", "Ga", "Ga", "Ga", "Ga", "Ga", "N", "N", "N", "N", "N", "N", "N", "Al", "Al", "Al", "Al", "Al", "Al", "Al", "N", "N", "N", "N", "N", "N", "N", "Ni", "Ni", "Ni", "Ni", "Ge", "Ge", "Ge", "Ni", "Ni", "Ni", "Ni", "Ni", "Ni", "Ge", "Ni", "Ni", "Ge", "Ni", "Ge", "Ge", "Ge", "Ge", "Ni", "Ni", "Ni", "Ni", "Ni", "Ni", "Ni", "Ni", "Ni", "Ge", "Ge", "Ge", "Ni", "Ni", "Ni", "Ni", "Ni", "Ni", "Ni", "Ni", "Ni", "Ge", "Ge", "Ge", "Ni", "Ni", "Ni", "Ni", "Ni", "Ni", "Ni", "Ni", "Ni"], "cartesian_positions_angstrom": [[-1.57, 0.963, -15.072], [-0.787, 3.235, -15.052], [2.361, 5.951, -15.05], [-1.564, 7.317, -15.044], [0.002, 5.504, -15.008], [-3.145, 2.791, -15.009], [3.922, 4.129, -14.997], [0.801, 1.409, -14.999], [-2.362, 5.03, -15.011], [1.593, 3.688, -15.008], [-5.513, 2.336, -15.01], [-4.717, 4.593, -14.894], [-1.815, 2.336, -12.92], [-4.182, 1.872, -13.007], [0.52, 2.774, -13.002], [-2.62, 6.421, -13.0], [3.659, 5.52, -12.912], [-0.269, 0.492, -12.909], [-1.031, 4.599, -12.891], [1.304, 5.063, -12.884], [-0.266, 6.857, -12.869], [-3.391, 4.162, -12.76], [2.864, 3.241, -12.736], [-5.757, 3.671, -12.745], [-0.002, 5.453, -10.62], [3.151, 5.456, -10.522], [-1.572, 2.709, -10.524], [-1.581, 8.178, -10.521], [-3.175, 5.414, -10.461], [1.617, 2.715, -10.456], [-4.735, 2.767, -10.453], [-1.573, 0.906, -9.88], [0.014, 3.625, -9.945], [-1.59, 6.35, -9.94], [1.572, 6.375, -9.939], [3.155, 3.649, -9.881], [-3.137, 3.615, -9.882], [-6.309, 3.634, -9.877], [-1.573, 0.908, -7.929], [-0.002, 3.636, -7.964], [-1.57, 6.356, -7.961], [1.57, 6.354, -7.96], [3.148, 3.643, -7.907], [-3.137, 3.625, -7.908], [-6.301, 3.629, -7.904], [-0.001, 5.448, -7.296], [-4.719, 2.719, -7.28], [-3.14, 5.449, -7.28], [1.568, 2.73, -7.28], [-1.561, 2.726, -7.273], [3.138, 5.458, -7.271], [6.286, 5.437, -7.271], [-4.719, 2.721, -5.378], [-3.142, 5.449, -5.379], [-1.567, 2.725, -5.377], [-0.0, 5.448, -5.391], [-0.003, -0.005, -5.376], [1.57, 2.727, -5.379], [3.142, 5.453, -5.376], [-6.292, 3.633, -4.815], [3.146, 3.633, -4.815], [-3.145, 3.631, -4.815], [-1.571, 6.353, -4.811], [-1.573, 0.908, -4.81], [0.002, 3.635, -4.811], [1.569, 6.356, -4.812], [-6.291, 3.632, -2.846], [3.145, 3.632, -2.846], [-3.145, 3.632, -2.846], [-1.573, 6.356, -2.846], [-1.573, 0.908, -2.846], [0.0, 3.632, -2.846], [1.573, 6.356, -2.846], [-4.718, 2.724, -2.178], [-3.145, 5.448, -2.178], [-1.573, 2.724, -2.178], [0.0, 5.448, -2.178], [0.0, 0.0, -2.178], [1.573, 2.724, -2.178], [3.145, 5.448, -2.178], [-4.718, 2.724, -0.286], [-3.145, 5.448, -0.286], [-1.573, 2.724, -0.286], [0.0, 5.448, -0.286], [0.0, 0.0, -0.286], [1.573, 2.724, -0.286], [3.145, 5.448, -0.286], [-6.291, 3.632, 0.286], [3.145, 3.632, 0.286], [-3.145, 3.632, 0.286], [-1.573, 6.356, 0.286], [-1.573, 0.908, 0.286], [0.0, 3.632, 0.286], [1.573, 6.356, 0.286], [-6.291, 3.632, 2.252], [3.145, 3.632, 2.252], [-3.145, 3.632, 2.252], [-1.573, 6.356, 2.252], [-1.573, 0.908, 2.252], [0.0, 3.632, 2.252], [1.573, 6.356, 2.252], [-4.718, 2.724, 2.919], [-3.145, 5.448, 2.919], [-1.573, 2.724, 2.919], [0.0, 5.448, 2.919], [0.0, 0.0, 2.919], [1.573, 2.724, 2.919], [3.145, 5.448, 2.919], [-4.717, 2.726, 4.806], [-3.149, 5.447, 4.815], [-1.573, 2.728, 4.813], [0.002, 5.449, 4.815], [0.004, 0.002, 4.815], [1.571, 2.724, 4.813], [3.143, 5.452, 4.814], [-6.28, 3.632, 5.394], [3.14, 3.634, 5.38], [-3.152, 3.627, 5.394], [-1.573, 6.355, 5.371], [-1.572, 0.913, 5.372], [0.001, 3.632, 5.39], [1.572, 6.368, 5.392], [-1.576, 0.924, 7.327], [-1.567, 6.353, 7.327], [3.13, 3.629, 7.34], [-6.27, 3.634, 7.359], [1.571, 6.378, 7.357], [-3.157, 3.622, 7.359], [0.001, 3.633, 7.36], [0.002, 0.009, 7.953], [-3.147, 5.446, 7.969], [3.143, 5.453, 7.972], [0.008, 5.46, 7.995], [-1.582, 2.731, 8.011], [1.569, 2.714, 8.028], [-4.716, 2.728, 8.119], [6.245, 5.444, 9.822], [-3.142, 5.486, 9.847], [3.176, 5.43, 9.853], [-0.02, 5.449, 9.893], [-1.55, 2.718, 9.916], [1.562, 2.749, 9.942], [-4.708, 2.723, 10.054], [-1.569, 6.385, 10.358], [3.154, 3.619, 10.39], [-0.007, 3.651, 10.417], [-1.587, 0.912, 10.396], [1.596, 6.309, 10.528], [-3.108, 3.678, 10.542], [-6.344, 3.628, 10.543], [-1.811, 6.554, 12.274], [-0.132, 3.95, 12.307], [3.446, 3.812, 12.276], [-1.544, 0.536, 12.293], [1.778, 5.543, 12.316], [-7.037, 3.415, 12.325], [-2.576, 4.249, 12.329], [0.257, 2.173, 14.114], [-3.653, 3.539, 14.275], [-2.927, 5.792, 14.294], [1.811, 6.716, 14.322], [3.405, 4.968, 14.344], [-6.015, 3.113, 14.332], [2.607, 2.646, 14.244], [1.053, 4.45, 14.388], [5.805, 5.327, 14.354], [-2.111, 1.745, 14.279], [-1.318, 3.982, 14.414], [-0.521, 6.25, 14.322], [-4.723, 2.662, 16.396], [-0.004, 3.568, 16.412], [4.712, 4.476, 16.382], [-2.379, 3.123, 16.483], [3.142, 6.309, 16.453], [-0.798, 1.315, 16.38], [2.363, 4.034, 16.454], [1.551, 1.778, 16.402], [-3.956, 4.935, 16.417], [-0.786, 7.665, 16.472], [-1.591, 5.398, 16.459], [0.775, 5.845, 16.482], [0.515, 0.849, 18.526], [-2.628, 4.478, 18.543], [2.093, 5.38, 18.547], [-4.988, 4.015, 18.504], [0.522, 7.201, 18.553], [-3.419, 2.202, 18.553], [-0.27, 4.919, 18.549], [-1.046, 2.653, 18.537], [1.303, 3.112, 18.538], [4.457, 5.831, 18.517], [3.671, 3.568, 18.535], [-1.842, 6.747, 18.545], [-2.1, 1.75, 20.599], [2.617, 2.662, 20.594], [-0.532, 6.291, 20.607], [0.255, 2.217, 20.659], [5.756, 5.394, 20.636], [-6.036, 3.128, 20.629], [-2.881, 5.843, 20.645], [-3.671, 3.569, 20.632], [-1.312, 4.018, 20.662], [1.822, 6.74, 20.652], [1.039, 4.47, 20.662], [3.402, 4.925, 20.637]]}}, {"contact_face": "(111)", "contact_strains_percent": [-3.8, -3.8], "area_angstrom2": 60.0, "formula": "Al35Ga28Ge21N63Ni58", "electron_barrier_eV": 2.22, "hole_barrier_eV": 1.97, "interface_energy_J_per_m2": 2.14, "rough_electron_barrier_at_the_opposite_face_eV": 1.65, "k_mesh": [4, 4, 1], "largest_force_eV_per_angstrom": 0.099, "relaxation_settled": true, "thickest_mixed_layer_angstrom": 0.0, "contact_atoms": 79, "contact_atoms_over_3.6_angstrom_from_the_semiconductors": 60, "structure_from_the_learned_potential": {"lattice_angstrom": [[6.291, 5.448, 0.0], [-7.864, 2.724, 0.0], [-0.251, 0.1, 37.743]], "species": ["Ni", "Ni", "Ni", "Ge", "Ge", "Ge", "Ni", "Ni", "Ni", "Ni", "Ni", "Ni", "Ni", "Ni", "Ni", "Ge", "Ge", "Ge", "Ni", "Ni", "Ni", "Ni", "Ni", "Ni", "Al", "Al", "Al", "Al", "Al", "Al", "Al", "N", "N", "N", "N", "N", "N", "N", "Ga", "Ga", "Ga", "Ga", "Ga", "Ga", "Ga", "N", "N", "N", "N", "N", "N", "N", "Al", "Al", "Al", "Al", "Al", "Al", "Al", "N", "N", "N", "N", "N", "N", "N", "Ga", "Ga", "Ga", "Ga", "Ga", "Ga", "Ga", "N", "N", "N", "N", "N", "N", "N", "Al", "Al", "Al", "Al", "Al", "Al", "Al", "N", "N", "N", "N", "N", "N", "N", "Ga", "Ga", "Ga", "Ga", "Ga", "Ga", "Ga", "N", "N", "N", "N", "N", "N", "N", "Al", "Al", "Al", "Al", "Al", "Al", "Al", "N", "N", "N", "N", "N", "N", "N", "Ga", "Ga", "Ga", "Ga", "Ga", "Ga", "Ga", "N", "N", "N", "N", "N", "N", "N", "Al", "Al", "Al", "Al", "Al", "Al", "Al", "N", "N", "N", "N", "N", "N", "N", "Ni", "Ni", "Ni", "Ge", "Ge", "Ni", "Ge", "Ni", "Ni", "Ni", "Ni", "Ni", "Ni", "Ge", "Ni", "Ni", "Ni", "Ge", "Ge", "Ge", "Ge", "Ge", "Ni", "Ni", "Ni", "Ni", "Ni", "Ni", "Ni", "Ni", "Ni", "Ge", "Ge", "Ge", "Ni", "Ni", "Ni", "Ni", "Ni", "Ni", "Ni", "Ni", "Ni", "Ge", "Ge", "Ge", "Ni", "Ni", "Ni", "Ni", "Ni", "Ni", "Ni", "Ni", "Ni"], "cartesian_positions_angstrom": [[-0.516, 1.781, -15.065], [4.979, 4.956, -15.064], [-2.881, 1.334, -15.06], [-6.798, 2.689, -14.998], [2.617, 4.494, -14.994], [-2.098, 3.61, -14.994], [1.054, 6.318, -15.004], [-1.304, 5.872, -15.006], [0.261, 4.053, -15.008], [1.842, 2.227, -14.967], [-3.675, 5.414, -14.965], [-4.446, 3.153, -14.964], [-0.265, 0.41, -12.97], [3.666, 5.429, -12.962], [-1.817, 2.241, -12.962], [0.514, 2.674, -12.967], [-2.628, 6.342, -12.966], [-4.17, 1.782, -12.964], [-0.262, 6.775, -12.832], [-1.04, 4.511, -12.832], [1.31, 4.97, -12.826], [2.864, 3.144, -12.726], [-5.752, 3.584, -12.728], [-3.398, 4.072, -12.71], [0.002, 5.444, -10.579], [-7.836, 2.716, -10.555], [-1.583, 2.748, -10.554], [3.13, 5.424, -10.55], [-4.744, 2.754, -10.447], [1.615, 2.731, -10.444], [-3.159, 5.405, -10.441], [-1.572, 0.905, -9.974], [1.573, 6.366, -9.931], [0.011, 3.624, -9.93], [-1.582, 6.346, -9.93], [-6.302, 3.646, -9.876], [-3.154, 3.61, -9.872], [3.167, 3.631, -9.87], [-1.572, 0.907, -7.974], [1.572, 6.352, -7.943], [-0.002, 3.632, -7.943], [-1.569, 6.355, -7.943], [-6.299, 3.633, -7.896], [-3.143, 3.621, -7.892], [3.152, 3.637, -7.892], [6.278, 5.443, -7.287], [3.149, 5.46, -7.286], [0.0, 5.446, -7.291], [-1.563, 2.713, -7.286], [-3.136, 5.445, -7.273], [1.57, 2.73, -7.274], [-4.724, 2.716, -7.274], [-4.719, 2.719, -5.372], [-3.14, 5.448, -5.371], [-1.567, 2.718, -5.38], [0.001, 5.447, -5.383], [-0.005, -0.002, -5.381], [1.571, 2.726, -5.372], [3.149, 5.453, -5.38], [-6.293, 3.63, -4.815], [3.147, 3.633, -4.816], [-3.144, 3.628, -4.815], [-1.57, 6.355, -4.813], [-1.572, 0.906, -4.81], [-0.002, 3.632, -4.813], [1.572, 6.352, -4.813], [-6.291, 3.632, -2.846], [3.145, 3.632, -2.846], [-3.145, 3.632, -2.846], [-1.573, 6.356, -2.846], [-1.573, 0.908, -2.846], [0.0, 3.632, -2.846], [1.573, 6.356, -2.846], [-4.718, 2.724, -2.178], [-3.145, 5.448, -2.178], [-1.573, 2.724, -2.178], [0.0, 5.448, -2.178], [0.0, 0.0, -2.178], [1.573, 2.724, -2.178], [3.145, 5.448, -2.178], [-4.718, 2.724, -0.286], [-3.145, 5.448, -0.286], [-1.573, 2.724, -0.286], [0.0, 5.448, -0.286], [0.0, 0.0, -0.286], [1.573, 2.724, -0.286], [3.145, 5.448, -0.286], [-6.291, 3.632, 0.286], [3.145, 3.632, 0.286], [-3.145, 3.632, 0.286], [-1.573, 6.356, 0.286], [-1.573, 0.908, 0.286], [0.0, 3.632, 0.286], [1.573, 6.356, 0.286], [-6.291, 3.632, 2.252], [3.145, 3.632, 2.252], [-3.145, 3.632, 2.252], [-1.573, 6.356, 2.252], [-1.573, 0.908, 2.252], [0.0, 3.632, 2.252], [1.573, 6.356, 2.252], [-4.718, 2.724, 2.919], [-3.145, 5.448, 2.919], [-1.573, 2.724, 2.919], [0.0, 5.448, 2.919], [0.0, 0.0, 2.919], [1.573, 2.724, 2.919], [3.145, 5.448, 2.919], [-4.719, 2.721, 4.813], [-3.142, 5.448, 4.812], [-1.57, 2.723, 4.809], [0.002, 5.447, 4.804], [-0.001, 0.0, 4.81], [1.574, 2.729, 4.814], [3.147, 5.45, 4.808], [-6.294, 3.632, 5.376], [3.149, 3.64, 5.384], [-3.142, 3.628, 5.377], [-1.563, 6.353, 5.392], [-1.575, 0.908, 5.398], [-0.004, 3.64, 5.398], [1.569, 6.346, 5.399], [-3.133, 3.623, 7.33], [-6.3, 3.63, 7.328], [-1.557, 6.353, 7.349], [3.15, 3.657, 7.342], [1.57, 6.338, 7.36], [-0.01, 3.646, 7.36], [-1.577, 0.909, 7.365], [-4.718, 2.715, 7.96], [1.57, 2.734, 7.962], [-3.14, 5.448, 7.967], [-1.576, 8.16, 8.01], [-1.565, 2.725, 8.038], [3.14, 5.464, 8.068], [-0.0, 5.453, 8.114], [-4.707, 2.764, 9.824], [1.614, 2.71, 9.829], [-3.185, 5.414, 9.834], [0.002, 0.012, 9.901], [-1.592, 2.701, 9.945], [3.18, 5.453, 9.99], [-0.007, 5.454, 10.027], [-6.274, 3.627, 10.338], [-3.151, 3.632, 10.393], [3.14, 3.624, 10.395], [-1.538, 0.906, 10.524], [0.029, 3.604, 10.518], [-1.637, 6.338, 10.536], [1.579, 6.411, 10.576], [-6.166, 3.691, 12.253], [-3.491, 3.789, 12.277], [3.072, 3.328, 12.296], [0.326, 2.972, 12.301], [-2.447, 6.512, 12.296], [-0.851, 0.804, 12.362], [-4.553, 1.69, 12.364], [-1.042, 3.238, 14.151], [-2.584, 5.078, 14.216], [1.341, 3.716, 14.237], [2.098, 5.967, 14.3], [-1.804, 7.351, 14.319], [-5.754, 2.314, 14.312], [-4.945, 4.596, 14.265], [0.537, 1.431, 14.367], [3.701, 4.184, 14.427], [-3.382, 2.778, 14.43], [-0.25, 5.496, 14.386], [-1.86, 0.981, 14.445], [2.378, 4.593, 16.44], [-2.341, 3.7, 16.416], [-7.058, 2.799, 16.443], [-3.902, 5.491, 16.433], [1.598, 2.34, 16.415], [-4.717, 3.24, 16.459], [-0.778, 1.896, 16.443], [-3.142, 1.414, 16.492], [4.748, 5.059, 16.486], [0.797, 6.417, 16.441], [-1.557, 5.967, 16.412], [0.018, 4.141, 16.393], [-4.445, 1.883, 18.556], [-2.867, 6.415, 18.548], [0.283, 2.79, 18.536], [3.422, 5.51, 18.555], [1.06, 5.055, 18.527], [2.635, 3.241, 18.529], [-1.294, 4.606, 18.512], [-3.653, 4.153, 18.54], [-2.08, 2.34, 18.542], [-6.012, 3.699, 18.544], [-0.505, 0.523, 18.545], [-0.509, 6.875, 18.532], [-4.964, 4.605, 20.644], [-1.82, 0.974, 20.614], [-0.247, 5.512, 20.626], [-3.397, 2.797, 20.633], [-5.751, 2.337, 20.652], [2.106, 5.963, 20.628], [-1.815, 7.328, 20.625], [3.681, 4.14, 20.634], [-2.605, 5.06, 20.643], [1.327, 3.695, 20.643], [-1.032, 3.251, 20.619], [0.548, 1.43, 20.63]]}, "structure_relaxed_in_r2scan": {"lattice_angstrom": [[6.291, 5.448, 0.0], [-7.864, 2.724, 0.0], [-0.25, 0.101, 37.759]], "species": ["Ni", "Ni", "Ni", "Ge", "Ge", "Ge", "Ni", "Ni", "Ni", "Ni", "Ni", "Ni", "Ni", "Ni", "Ni", "Ge", "Ge", "Ge", "Ni", "Ni", "Ni", "Ni", "Ni", "Ni", "Al", "Al", "Al", "Al", "Al", "Al", "Al", "N", "N", "N", "N", "N", "N", "N", "Ga", "Ga", "Ga", "Ga", "Ga", "Ga", "Ga", "N", "N", "N", "N", "N", "N", "N", "Al", "Al", "Al", "Al", "Al", "Al", "Al", "N", "N", "N", "N", "N", "N", "N", "Ga", "Ga", "Ga", "Ga", "Ga", "Ga", "Ga", "N", "N", "N", "N", "N", "N", "N", "Al", "Al", "Al", "Al", "Al", "Al", "Al", "N", "N", "N", "N", "N", "N", "N", "Ga", "Ga", "Ga", "Ga", "Ga", "Ga", "Ga", "N", "N", "N", "N", "N", "N", "N", "Al", "Al", "Al", "Al", "Al", "Al", "Al", "N", "N", "N", "N", "N", "N", "N", "Ga", "Ga", "Ga", "Ga", "Ga", "Ga", "Ga", "N", "N", "N", "N", "N", "N", "N", "Al", "Al", "Al", "Al", "Al", "Al", "Al", "N", "N", "N", "N", "N", "N", "N", "Ni", "Ni", "Ni", "Ge", "Ge", "Ni", "Ge", "Ni", "Ni", "Ni", "Ni", "Ni", "Ni", "Ge", "Ni", "Ni", "Ni", "Ge", "Ge", "Ge", "Ge", "Ge", "Ni", "Ni", "Ni", "Ni", "Ni", "Ni", "Ni", "Ni", "Ni", "Ge", "Ge", "Ge", "Ni", "Ni", "Ni", "Ni", "Ni", "Ni", "Ni", "Ni", "Ni", "Ge", "Ge", "Ge", "Ni", "Ni", "Ni", "Ni", "Ni", "Ni", "Ni", "Ni", "Ni"], "cartesian_positions_angstrom": [[-0.523, 1.781, -15.069], [4.972, 4.971, -15.063], [-2.875, 1.34, -15.065], [-6.799, 2.696, -14.997], [2.614, 4.5, -14.996], [-2.101, 3.617, -14.992], [1.046, 6.324, -14.994], [-1.303, 5.875, -14.995], [0.26, 4.065, -14.996], [1.848, 2.232, -14.973], [-3.682, 5.416, -14.97], [-4.448, 3.168, -14.966], [-0.261, 0.408, -12.977], [3.659, 5.423, -12.972], [-1.819, 2.242, -12.969], [0.518, 2.678, -12.993], [-2.628, 6.337, -12.99], [-4.175, 1.784, -12.989], [-0.273, 6.782, -12.81], [-1.047, 4.496, -12.809], [1.323, 4.969, -12.813], [2.866, 3.148, -12.722], [-5.763, 3.578, -12.733], [-3.391, 4.063, -12.716], [-0.0, 5.447, -10.586], [-7.823, 2.725, -10.563], [-1.595, 2.758, -10.562], [3.131, 5.411, -10.558], [-4.746, 2.757, -10.437], [1.618, 2.736, -10.432], [-3.16, 5.406, -10.428], [-1.571, 0.908, -9.982], [1.573, 6.364, -9.934], [0.009, 3.628, -9.932], [-1.58, 6.35, -9.931], [-6.3, 3.653, -9.86], [-3.157, 3.613, -9.855], [3.169, 3.632, -9.851], [-1.572, 0.908, -7.989], [1.573, 6.351, -7.954], [-0.004, 3.635, -7.953], [-1.567, 6.358, -7.952], [-6.299, 3.636, -7.899], [-3.145, 3.622, -7.895], [3.154, 3.637, -7.893], [6.277, 5.446, -7.286], [3.151, 5.463, -7.285], [0.001, 5.448, -7.29], [-1.563, 2.712, -7.285], [-3.133, 5.447, -7.268], [1.568, 2.734, -7.269], [-4.725, 2.714, -7.27], [-4.72, 2.719, -5.374], [-3.14, 5.448, -5.372], [-1.568, 2.718, -5.384], [0.0, 5.448, -5.386], [-0.007, -0.001, -5.384], [1.57, 2.728, -5.373], [3.148, 5.455, -5.384], [-6.294, 3.632, -4.814], [3.147, 3.635, -4.815], [-3.144, 3.629, -4.814], [-1.569, 6.357, -4.811], [-1.572, 0.908, -4.809], [-0.002, 3.634, -4.811], [1.572, 6.353, -4.811], [-6.291, 3.632, -2.846], [3.145, 3.632, -2.846], [-3.145, 3.632, -2.846], [-1.573, 6.356, -2.846], [-1.573, 0.908, -2.846], [0.0, 3.632, -2.846], [1.573, 6.356, -2.846], [-4.718, 2.724, -2.178], [-3.145, 5.448, -2.178], [-1.573, 2.724, -2.178], [0.0, 5.448, -2.178], [0.0, 0.0, -2.178], [1.573, 2.724, -2.178], [3.145, 5.448, -2.178], [-4.718, 2.724, -0.286], [-3.145, 5.448, -0.286], [-1.573, 2.724, -0.286], [0.0, 5.448, -0.286], [0.0, 0.0, -0.286], [1.573, 2.724, -0.286], [3.145, 5.448, -0.286], [-6.291, 3.632, 0.286], [3.145, 3.632, 0.286], [-3.145, 3.632, 0.286], [-1.573, 6.356, 0.286], [-1.573, 0.908, 0.286], [0.0, 3.632, 0.286], [1.573, 6.356, 0.286], [-6.291, 3.632, 2.252], [3.145, 3.632, 2.252], [-3.145, 3.632, 2.252], [-1.573, 6.356, 2.252], [-1.573, 0.908, 2.252], [0.0, 3.632, 2.252], [1.573, 6.356, 2.252], [-4.718, 2.724, 2.919], [-3.145, 5.448, 2.919], [-1.573, 2.724, 2.919], [0.0, 5.448, 2.919], [0.0, 0.0, 2.919], [1.573, 2.724, 2.919], [3.145, 5.448, 2.919], [-4.719, 2.718, 4.815], [-3.143, 5.447, 4.815], [-1.57, 2.722, 4.811], [0.001, 5.446, 4.806], [-0.002, -0.002, 4.813], [1.572, 2.728, 4.816], [3.146, 5.449, 4.811], [-6.294, 3.631, 5.371], [3.149, 3.638, 5.38], [-3.142, 3.627, 5.374], [-1.563, 6.351, 5.388], [-1.574, 0.907, 5.392], [-0.004, 3.639, 5.395], [1.568, 6.345, 5.395], [-3.131, 3.618, 7.331], [-6.301, 3.626, 7.326], [-1.557, 6.346, 7.349], [3.151, 3.654, 7.341], [1.568, 6.334, 7.36], [-0.009, 3.644, 7.36], [-1.577, 0.906, 7.36], [-4.718, 2.713, 7.95], [1.573, 2.728, 7.953], [-3.141, 5.442, 7.96], [-1.576, 8.155, 7.998], [-1.563, 2.72, 8.03], [3.143, 5.461, 8.053], [-0.0, 5.447, 8.105], [-4.708, 2.759, 9.821], [1.611, 2.703, 9.826], [-3.185, 5.41, 9.835], [0.004, 0.005, 9.892], [-1.591, 2.697, 9.943], [3.179, 5.447, 9.978], [-0.008, 5.446, 10.029], [-6.277, 3.622, 10.328], [-3.151, 3.628, 10.38], [3.137, 3.621, 10.38], [-1.536, 0.899, 10.513], [0.028, 3.595, 10.514], [-1.638, 6.336, 10.528], [1.582, 6.406, 10.56], [-6.171, 3.664, 12.257], [-3.465, 3.775, 12.286], [3.041, 3.351, 12.3], [0.361, 2.956, 12.292], [-2.472, 6.522, 12.283], [-0.856, 0.784, 12.362], [-4.544, 1.697, 12.35], [-1.033, 3.24, 14.149], [-2.584, 5.092, 14.22], [1.332, 3.712, 14.245], [2.098, 5.984, 14.3], [-1.808, 7.34, 14.325], [-5.745, 2.315, 14.322], [-4.942, 4.596, 14.216], [0.535, 1.441, 14.367], [3.707, 4.183, 14.425], [-3.386, 2.781, 14.442], [-0.25, 5.498, 14.403], [-1.858, 0.987, 14.439], [2.378, 4.6, 16.408], [-2.337, 3.711, 16.381], [-7.054, 2.806, 16.412], [-3.901, 5.497, 16.445], [1.604, 2.342, 16.433], [-4.711, 3.239, 16.487], [-0.778, 1.899, 16.459], [-3.138, 1.416, 16.505], [4.749, 5.061, 16.501], [0.798, 6.42, 16.463], [-1.557, 5.973, 16.439], [0.023, 4.141, 16.414], [-4.442, 1.89, 18.572], [-2.869, 6.425, 18.564], [0.28, 2.791, 18.549], [3.415, 5.514, 18.566], [1.062, 5.06, 18.541], [2.631, 3.253, 18.534], [-1.295, 4.61, 18.522], [-3.648, 4.164, 18.548], [-2.082, 2.352, 18.546], [-6.015, 3.702, 18.558], [-0.504, 0.526, 18.558], [-0.509, 6.887, 18.547], [-4.964, 4.613, 20.622], [-1.821, 0.982, 20.605], [-0.248, 5.521, 20.621], [-3.397, 2.807, 20.65], [-5.749, 2.344, 20.676], [2.103, 5.966, 20.654], [-1.812, 7.334, 20.654], [3.678, 4.146, 20.652], [-2.604, 5.067, 20.67], [1.324, 3.7, 20.666], [-1.034, 3.261, 20.64], [0.549, 1.435, 20.654]]}}], "notes_on_the_results": {"notes": ["the search could add or remove atoms at the chemical potentials given, as if from a reservoir, and the interface energy includes what that gained; had the two crystals been their only source, with pure elements left over or the alloy's proportions shifted, the same cells would give 2.24 J/m², or less if those elements reacted in turn"]}, "run_times": ["structure search with the learned potential PET-MAD, 2 runs (205 atoms): 934 to 1,389 s each on 16 vCPUs (AMD EPYC).", "r²SCAN relaxation in our DFT code, 2 runs (205 atoms): 365 to 532 s each on 16 vCPUs (AMD EPYC, Intel Xeon).", "r²SCAN single point in our DFT code (205 atoms): 2,798 s on 16 vCPUs (AMD EPYC).", "r²SCAN single point in our DFT code (205 atoms): 322 s on 16 vCPUs (AMD EPYC)."]}